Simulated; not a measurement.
{"formula": "Mn2OF3", "space_group": "Amm2", "property": "orbital make-up of the electronic states", "method": {"name": "r²SCAN+U (U = 1.7 eV on Mn), with Löwdin's projections of the states", "program": "our DFT code", "known_error": "In our tests on eleven compounds of Cr to Ni, VASP's U, which acts on other orbitals than our DFT code's, gave the d states 1 to 9 points more of the valence edge, in one made the lowest empty state another band's, and moved the d states' centre up by up to 0.4 eV and the anion's p down by up to 0.6 in the five where those were compared, while another choice of orbitals often changes a share by 10 to 60% of itself."}, "notes": ["Our DFT code projects the states on free atoms' orbitals, made orthogonal by Löwdin's method, and our own script averages over energy, so counts and shares are approximate.", "A shell's centre is the mean energy of the middle 80% of its filled states, over all its element's atoms, and its marks are the means around their 10% and 90% points. Its count includes its share of the bonds, so a formally empty shell has one too.", "What a shell has below the lowest energy that is counted, as in the 2s bands of N, O and F, is left out, so its count can be short.", "Energies are from the Fermi level, and states are counted down to −12 eV. A shell may have gaps between its marks, so its centre is a mean and needn't be a level. Weight in a distant band can pull a mark far out, and the centre too.", "The U lowers the filled states of the shell that it acts on and raises the empty ones, so these figures depend on its size.", "Densities of states are of both spins, and are converged to about 5%, except beside narrow peaks and in dips. Those at the Fermi level are averaged over about 0.1 eV, so beside a steep edge they take in its tail.", "The rest of the states lies in shells that aren't named, such as most elements' outer s, or in no orbital, as between the atoms. Most metals' empty p shells aren't projected on, so their neighbours' counts and shares take in part of that weight.", "The remaining notes are on the crystal's structure and ground state.", "r²SCAN+U can choose the wrong magnetic order, or give one to a crystal that really has none."], "caution": "The crystal's structure or ground state is in some doubt; see the notes after the results.", "structure": {"cell": {"a": 12.544, "b": 6.956, "c": 6.609}, "sites": [["Mn", "2a", 0, 0, 0], ["Mn", "2b", 0.5, 0, 0.0784], ["Mn", "4c", 0.1246, 0, 0.5354], ["Mn", "4c", 0.2486, 0, 0.0733], ["Mn", "4c", 0.3745, 0, 0.5433], ["O", "2a", 0, 0, 0.7017], ["O", "2b", 0.5, 0, 0.3678], ["O", "4c", 0.2473, 0, 0.3696], ["F", "2a", 0, 0, 0.3147], ["F", "2b", 0.5, 0, 0.764], ["F", "4c", 0.2546, 0, 0.7575], ["F", "8f", 0.1253, 0.2063, 0.0353], ["F", "8f", 0.3768, 0.1948, 0.0661]], "relaxed_in": "r²SCAN+U (U = 1.7 eV on Mn)", "starting_structure": "a calculated one from the Materials Project"}, "values": {"filled_shells": {"Mn 3d": {"electrons_per_atom": 5.0, "centre_eV": -3.63, "lower_mark_eV": -6.6, "upper_mark_eV": -1.3}, "O 2p": {"electrons_per_atom": 5.1, "centre_eV": -3.69, "lower_mark_eV": -6.1, "upper_mark_eV": -1.2}, "F 2p": {"electrons_per_atom": 5.7, "centre_eV": -5.71, "lower_mark_eV": -7.2, "upper_mark_eV": -3.7}}, "states_at_the_fermi_level_per_eV_per_atom": 0.1, "mean_states_per_eV_per_atom_in_ranges_from_the_fermi_level": {"−1.5 to 0 eV": 0.27, "−0.3 to 0 eV": 0.14, "0 to 0.3 eV": 0.085, "0 to 1.5 eV": 0.11}, "shares_at_the_fermi_level_percent": {"Mn 3d": 52, "O 2p": 29, "F 2p": 14, "the rest": 5}, "states_at_the_fermi_level_per_eV_per_atom_of_its_element": {"Mn 3d": 0.16, "O 2p": 0.18, "F 2p": 0.028}}, "ground_state": {"method": "r²SCAN+U", "program": "our DFT code", "energy_above_hull_meV_per_atom": 50, "magnetic_order": "ferromagnetic", "kind_of_order_is_decided_in_this_method": false}, "notes_on_the_results": {"notes": ["Within 1.5 eV of the Fermi level the density of states, per eV and atom and averaged over about 0.1 eV, is highest (0.58) at −1.20 eV. It stays above half of that from −1.83 to −0.88 eV, which reaches beyond those 1.5 eV. Within 1.5 eV of the Fermi level it is lowest (0.000) at the upper end of that range.", "The remaining notes are on the crystal's structure and ground state.", "Another structure of this formula, one from the Materials Project in space group Imma, lies 19 meV per atom below the crystal.", "The electrons with a U may settle in several states, and this is the lowest that a search found in this cell.", "The crystal comes out as a metal with its U, which suits insulators: a U favours moments, and an order of charges or orbitals that would open a gap can be missed."]}, "run_times": {"this_property": ["Our DFT code, r²SCAN+U single point with density of states (24 atoms, 192 k-points, 1,176-point k-mesh for the density of states, spin-polarised): 10 min on 16 vCPUs (Intel Xeon)."]}}